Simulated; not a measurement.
{"series": "on hydroxylated hexagonal La₂O₃(0001), with 10.0 OH per nm²: Zr(NMe₂)₄ loses one NMe₂ after another, the first as it arrives from the gas", "what_changes": "the number of ligands already lost", "about": "These values are gathered from the members' own records, and the series may have further members that aren't given here. A pair of members is compared in the methods that have both. The methods disagree on it if two put it in opposite orders, each by more than any stated margin, and it's otherwise too close to tell if one is within that margin. Signs are counted likewise. A percentage is null where the mean size is within the margin. Agreement between methods doesn't show that they're right.", "quantities": [{"quantity": "the barrier from the lowest earlier minimum on the surface to the saddle, in eV", "methods_and_checks": ["Plane-wave PAW DFT on slabs in the DFT code, with no zero-point terms. A learned potential proposed the structures, r²SCAN+rVV10 converged them, and any other method is a single point on those. This sort of step missed our check against measurements. Against 4 measured apparent activation energies, of silanes with silica's OH and of water with Al–CH₃, with zero-point terms added, r²SCAN+rVV10 was off by 0.27 eV on average (31% of their mean size), and too low in 2. On the same structures the error was 0.26 eV (30%) in HSE06-D3(BJ), 0.28 eV (33%) in rev-vdW-DF2, 0.48 eV (56%) in RPBE. Of 5 differences over 0.3 eV between those cases, r²SCAN+rVV10 had the right sign in 3, and was off by 0.45 eV (55%) on average. One reference was measured in supercritical CO₂, and one is our slope through two measured rates. No barrier of a metal precursor, or on a nitride, was checked. As a rough test of energies, one molecule's ligand exchanges in r²SCAN+rVV10 released this share of a whole cycle's measured heat, which includes the film's condensation: 72% for Al₂O₃. RPBE has no dispersion term, so can put a state that dispersion binds, as it does a large adsorbed molecule, far too high. The methods' agreement is therefore also counted without it."], "members": [{"member": "0", "note": "Its own record lists a doubt. Its largest rise ends at a product far above its lowest.", "r²SCAN+rVV10": 0.07, "HSE06-D3(BJ)": 0.08, "rev-vdW-DF2": 0.02, "RPBE": -0.04, "ωB97M-V": 0.15}, {"member": "1", "r²SCAN+rVV10": 0.27, "HSE06-D3(BJ)": 0.24, "rev-vdW-DF2": 0.21, "RPBE": 0.18, "ωB97M-V": 0.36}], "agreement": {"margin": 0.03, "all methods but RPBE": {"on_each_member's_sign": {"agree": 1, "disagree": 0, "too_close_to_tell": 1}, "on_each_pair's_order": {"agree": 1, "disagree": 0}}, "all methods": {"on_each_member's_sign": {"agree": 1, "disagree": 1}, "on_each_pair's_order": {"agree": 1, "disagree": 0}}, "HSE06-D3(BJ) against r²SCAN+rVV10": {"on_each_member's_sign": {"agree": 2, "disagree": 0}, "on_each_pair's_order": {"agree": 1, "disagree": 0}, "mean_difference": -0.01, "mean_absolute_difference_as_percent_of_the_mean_size": 11.8, "mean_absolute_difference_in_changes_between_members_as_percent_of_their_mean_size": 20.0}, "rev-vdW-DF2 against r²SCAN+rVV10": {"on_each_member's_sign": {"agree": 1, "disagree": 0, "too_close_to_tell": 1}, "on_each_pair's_order": {"agree": 1, "disagree": 0}, "mean_difference": -0.055, "mean_absolute_difference_as_percent_of_the_mean_size": 32.4, "mean_absolute_difference_in_changes_between_members_as_percent_of_their_mean_size": 5.0}, "ωB97M-V against r²SCAN+rVV10": {"on_each_member's_sign": {"agree": 2, "disagree": 0}, "on_each_pair's_order": {"agree": 1, "disagree": 0}, "mean_difference": 0.085, "mean_absolute_difference_as_percent_of_the_mean_size": 50.0, "mean_absolute_difference_in_changes_between_members_as_percent_of_their_mean_size": 5.0}, "RPBE against r²SCAN+rVV10": {"on_each_member's_sign": {"agree": 1, "disagree": 1}, "on_each_pair's_order": {"agree": 1, "disagree": 0}, "mean_difference": -0.1, "mean_absolute_difference_as_percent_of_the_mean_size": 58.8, "mean_absolute_difference_in_changes_between_members_as_percent_of_their_mean_size": 10.0}}}, {"quantity": "the reaction energy, in eV", "methods_and_checks": ["Plane-wave PAW DFT on slabs in the DFT code, with no zero-point terms. A learned potential proposed the structures, r²SCAN+rVV10 converged them, and any other method is a single point on those. This sort of step missed our check against measurements. Against 4 measured apparent activation energies, of silanes with silica's OH and of water with Al–CH₃, with zero-point terms added, r²SCAN+rVV10 was off by 0.27 eV on average (31% of their mean size), and too low in 2. On the same structures the error was 0.26 eV (30%) in HSE06-D3(BJ), 0.28 eV (33%) in rev-vdW-DF2, 0.48 eV (56%) in RPBE. Of 5 differences over 0.3 eV between those cases, r²SCAN+rVV10 had the right sign in 3, and was off by 0.45 eV (55%) on average. One reference was measured in supercritical CO₂, and one is our slope through two measured rates. No barrier of a metal precursor, or on a nitride, was checked. As a rough test of energies, one molecule's ligand exchanges in r²SCAN+rVV10 released this share of a whole cycle's measured heat, which includes the film's condensation: 72% for Al₂O₃. RPBE has no dispersion term, so can put a state that dispersion binds, as it does a large adsorbed molecule, far too high. The methods' agreement is therefore also counted without it."], "members": [{"member": "0", "note": "Its own record lists a doubt. Its largest rise ends at a product far above its lowest.", "r²SCAN+rVV10": -2.39, "HSE06-D3(BJ)": -2.62, "rev-vdW-DF2": -2.02, "RPBE": -0.54, "ωB97M-V": -2.52}, {"member": "1", "r²SCAN+rVV10": 0.25, "HSE06-D3(BJ)": 0.21, "rev-vdW-DF2": 0.06, "RPBE": -0.95, "ωB97M-V": 0.31}], "agreement": {"margin": 0.03, "all methods but RPBE": {"on_each_member's_sign": {"agree": 2, "disagree": 0}, "on_each_pair's_order": {"agree": 1, "disagree": 0}}, "all methods": {"on_each_member's_sign": {"agree": 1, "disagree": 1}, "on_each_pair's_order": {"agree": 0, "disagree": 1}}, "HSE06-D3(BJ) against r²SCAN+rVV10": {"on_each_member's_sign": {"agree": 2, "disagree": 0}, "on_each_pair's_order": {"agree": 1, "disagree": 0}, "mean_difference": -0.135, "mean_absolute_difference_as_percent_of_the_mean_size": 10.2, "mean_absolute_difference_in_changes_between_members_as_percent_of_their_mean_size": 7.2}, "rev-vdW-DF2 against r²SCAN+rVV10": {"on_each_member's_sign": {"agree": 2, "disagree": 0}, "on_each_pair's_order": {"agree": 1, "disagree": 0}, "mean_difference": 0.09, "mean_absolute_difference_as_percent_of_the_mean_size": 21.2, "mean_absolute_difference_in_changes_between_members_as_percent_of_their_mean_size": 21.2}, "ωB97M-V against r²SCAN+rVV10": {"on_each_member's_sign": {"agree": 2, "disagree": 0}, "on_each_pair's_order": {"agree": 1, "disagree": 0}, "mean_difference": -0.035, "mean_absolute_difference_as_percent_of_the_mean_size": 7.2, "mean_absolute_difference_in_changes_between_members_as_percent_of_their_mean_size": 7.2}, "RPBE against r²SCAN+rVV10": {"on_each_member's_sign": {"agree": 1, "disagree": 1}, "on_each_pair's_order": {"agree": 0, "disagree": 1}, "mean_difference": 0.325, "mean_absolute_difference_as_percent_of_the_mean_size": 115.5, "mean_absolute_difference_in_changes_between_members_as_percent_of_their_mean_size": 115.5}}}]}